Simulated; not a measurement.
{"material": "LaAlO₃/YGaO₃ on LaAlO₃(001)", "family": "junctions of perovskite oxides", "design": {"substrate": "LaAlO3", "face": "001", "first": "LaAlO3", "second": "YGaO3"}, "junction": "LaAlO₃/YGaO₃ on LaAlO₃(001)", "structure": "perovskite", "substrate": "LaAlO₃", "face": "(001)", "method": {"program": "dft", "version": "0.2.0 for most permittivities and relaxations of superlattices", "settings": "PAW at 520 eV. Each layer is relaxed in r²SCAN as a strained bulk crystal. Its band edges are those of a dielectric-dependent hybrid, which is PBE0 with its share of exact exchange set once to the inverse of the layer's electronic permittivity in r²SCAN. r²SCAN adds the shifts from a finer k-mesh and from spin–orbit coupling. The potentials at the atoms of an r²SCAN superlattice line up the two layers, whose middles are held while the interfaces relax, and the barriers are the mean of its two interfaces'."}, "check_against_measurements": {"summary": "The barrier for holes was compared with five measured junctions (Schafranek et al., 2011; Treske et al., 2015; Baniecki et al., 2017; Kim et al., 2019; Hoffmann et al., 2026), which are too few for a verdict. Two of the five are photoemission values that their authors think 0.3 and 0.4 eV too small, and two more junctions were left out since laboratories disagree. Its mean error was 0.58 eV in a value, more than the measured values' mean size of 0.34 eV, and 0.43 eV in a change between two junctions, which beats predicting no change (0.73 eV) only through one of the five. Two barriers calculated as 1.1 eV were measured as 0.16 and 0.30 eV, and one calculated as −0.54 eV as 0.15 eV. HSE06, which hadn't been chosen beforehand, did better on the same five, with 0.37 eV in a value and 0.16 eV in a change. The barrier for electrons did worse than predicting no change, with a mean error of 1.2 eV on six junctions, whose values were derived from valence offsets and gaps, or from tunnelling fits that their authors call underestimates (Kim et al., 2017 and 2019; Cho et al., 2021). Alloys and the gaps are unchecked.", "properties": {"barrier for holes": {"bar": "missed, with too few cases, an error in a change of 0.43 eV, against a bar of 0.35 and 0.73 for predicting no change, and an error in a value of 0.58 eV, against a bar of 0.17", "least_change_taken_as_resolved": "0.75 eV"}}, "failed": {"barrier for electrons": "an error in a change of 0.83 eV, against a bar of 0.13 and 0.27 for predicting no change"}}, "warnings": "An alloy is one small ordered cell, the interfaces are undoped, and the atoms don't vibrate. Whether a layer could be grown, or would relax its strain, separate or take another structure, is untested. Each bulk layer keeps a centre of inversion, so a ferroelectric is calculated unpolarised. The superlattice's free planes can polarise. In five junctions with a titanate, barring their moves in the plane changed the r²SCAN line-up by up to 0.05 eV. Relaxed in the DFT code's r²SCAN, eleven alloys' lattice constants lay from 0.1% below to 0.8% above the interpolated ones, so an alloy's strains can be out by that much. Two B cations in equal amounts are in rock-salt order, whose gap may be far from a random alloy's. The layers share an AO plane at one interface and a BO₂ plane at the other, and the barriers are the mean of the two. Those planes leave no charge even where the cations' valences differ, so any electron gas is left out.", "definitions": "The barrier for electrons is the second layer's conduction edge less the first's, and that for holes is the first's valence edge less the second's. Of the four methods, the last is the result, and the only one that the check against measurements speaks of. The substrate only sets the lattice in the plane. Strain is positive under tension, against a lattice that in an alloy is interpolated linearly between calculated ones.", "barriers_from_the_first_layer_into_the_second_eV": {"r²SCAN": {"electrons": 0.521, "holes": 0.158}, "HSE06": {"electrons": 0.636, "holes": 0.138}, "dielectric-dependent hybrid": {"electrons": 0.64, "holes": 0.202}, "that hybrid with spin–orbit coupling": {"electrons": 0.637, "holes": 0.203}}, "calculated_alignment": "straddling (type I)", "layers": [{"material": "LaAlO₃", "is_an_ordered_model_of_an_alloy": false, "strains_along_the_cell_vectors_in_the_plane_percent": [0.0, 0.0], "principal_strains_in_the_plane_percent": [-0.0, -0.0], "strain_along_the_growth_percent": -0.12, "mean_bonds_A": {"Al–O": 1.902}, "mean_B_O_B_angles_degrees": {"in the plane": 171.7, "across the plane": 168.6}, "electronic_permittivity_r2scan": 4.4, "share_of_exact_exchange": 0.227, "orbitals_of_the_edges_r2scan": {"valence": {"O 2p": 0.941, "La 5d": 0.051}, "conduction": {"O 2s": 0.064, "O 2p": 0.017, "La 5d": 0.891, "La 4f": 0.027}}, "gap_eV": {"r²SCAN": 4.238, "HSE06": 5.136, "dielectric-dependent hybrid": 5.679, "that hybrid with spin–orbit coupling": 5.68}, "structure_before_relaxing_A": {"symbols": ["O", "O", "O", "O", "O", "O", "O", "O", "O", "O", "O", "O", "Al", "Al", "Al", "Al", "La", "La", "La", "La"], "cell": [[5.363, 0.0, 0.0], [0.0, 5.363, 0.0], [0.0, 0.0, 7.584]], "positions": [[1.206675, 1.474825, -0.189611], [3.888175, 1.206675, 0.189611], [1.474825, 4.156325, -0.189611], [4.156325, 3.888175, 0.189611], [0.268135, 0.0, 1.896], [2.413365, 2.6815, 1.896], [1.206675, 1.474825, 3.981611], [3.888175, 1.206675, 3.602389], [1.474825, 4.156325, 3.981611], [4.156325, 3.888175, 3.602389], [-0.268135, 0.0, 5.688], [2.949635, 2.6815, 5.688], [0.0, 0.0, 0.0], [2.6815, 2.6815, 0.0], [0.0, 0.0, 3.792], [2.6815, 2.6815, 3.792], [2.6815, 0.0, 1.896], [0.0, 2.6815, 1.896], [2.6815, 0.0, 5.688], [0.0, 2.6815, 5.688]]}, "structure_after_relaxing_A": {"symbols": ["O", "O", "O", "O", "O", "O", "O", "O", "O", "O", "O", "O", "Al", "Al", "Al", "Al", "La", "La", "La", "La"], "cell": [[5.363, 0.0, 0.0], [0.0, 5.363, 0.0], [0.0, 0.0, 7.57505]], "positions": [[1.338779, 1.342792, 7.438268], [4.020279, 1.338708, 0.136782], [1.342721, 4.024292, 7.438268], [4.024221, 4.020208, 0.136782], [0.189403, 0.000193, 1.893763], [2.492097, 2.681693, 1.893763], [1.338779, 1.342792, 3.924307], [4.020279, 1.338708, 3.650743], [1.342721, 4.024292, 3.924307], [4.024221, 4.020208, 3.650743], [5.173597, -0.000193, 5.681288], [2.870903, 2.681307, 5.681288], [0.0, -0.0, 0.0], [2.6815, 2.6815, 0.0], [0.0, -0.0, 3.787525], [2.6815, 2.6815, 3.787525], [2.685952, -0.001027, 1.893763], [-0.004452, 2.680473, 1.893763], [2.677048, 0.001027, 5.681288], [0.004452, 2.682527, 5.681288]]}}, {"material": "YGaO₃", "is_an_ordered_model_of_an_alloy": false, "strains_along_the_cell_vectors_in_the_plane_percent": [-0.2, -0.2], "principal_strains_in_the_plane_percent": [-0.2, -0.2], "strain_along_the_growth_percent": -0.06, "mean_bonds_A": {"Ga–O": 1.981}, "mean_B_O_B_angles_degrees": {"in the plane": 147.0, "across the plane": 145.6}, "electronic_permittivity_r2scan": 4.2, "share_of_exact_exchange": 0.238, "orbitals_of_the_edges_r2scan": {"valence": {"O 2p": 0.958, "Ga 3d": 0.035}, "conduction": {"O 2s": 0.3, "O 2p": 0.119, "Ga 4s": 0.415, "Y 4s": 0.011, "Y 5s": 0.154}}, "gap_eV": {"r²SCAN": 4.917, "HSE06": 5.91, "dielectric-dependent hybrid": 6.521, "that hybrid with spin–orbit coupling": 6.521}, "structure_before_relaxing_A": {"symbols": ["O", "O", "O", "O", "O", "O", "O", "O", "O", "O", "O", "O", "Ga", "Ga", "Ga", "Ga", "Y", "Y", "Y", "Y"], "cell": [[5.363, 0.0, 0.0], [0.0, 5.363, 0.0], [0.0, 0.0, 7.609349]], "positions": [[1.206675, 1.474825, -0.190233], [3.888175, 1.206675, 0.190233], [1.474825, 4.156325, -0.190233], [4.156325, 3.888175, 0.190233], [0.268151, 0.0, 1.902337], [2.413349, 2.6815, 1.902337], [1.206675, 1.474825, 3.994908], [3.888175, 1.206675, 3.614441], [1.474825, 4.156325, 3.994908], [4.156325, 3.888175, 3.614441], [-0.268151, 0.0, 5.707012], [2.949651, 2.6815, 5.707012], [0.0, 0.0, 0.0], [2.6815, 2.6815, 0.0], [0.0, 0.0, 3.804675], [2.6815, 2.6815, 3.804675], [2.6815, 0.0, 1.902337], [0.0, 2.6815, 1.902337], [2.6815, 0.0, 5.707012], [0.0, 2.6815, 5.707012]]}, "structure_after_relaxing_A": {"symbols": ["O", "O", "O", "O", "O", "O", "O", "O", "O", "O", "O", "O", "Ga", "Ga", "Ga", "Ga", "Y", "Y", "Y", "Y"], "cell": [[5.363, 0.0, 0.0], [0.0, 5.363, 0.0], [0.0, 0.0, 7.59553]], "positions": [[1.069473, 1.607341, 7.18216], [3.750973, 1.074159, 0.413369], [1.612027, 4.288841, 7.18216], [4.293527, 3.755659, 0.413369], [0.560906, 0.172949, 1.898882], [2.120594, 2.854449, 1.898882], [1.069473, 1.607341, 4.211134], [3.750973, 1.074159, 3.384396], [1.612027, 4.288841, 4.211134], [4.293527, 3.755659, 3.384396], [4.802094, -0.172949, 5.696647], [3.242406, 2.508551, 5.696647], [0.0, 0.0, -0.0], [2.6815, 2.6815, -0.0], [0.0, 0.0, 3.797765], [2.6815, 2.6815, 3.797765], [2.755951, -0.306678, 1.898882], [-0.074451, 2.374822, 1.898882], [2.607049, 0.306678, 5.696647], [0.074451, 2.988178, 5.696647]]}}], "superlattice": {"thicknesses_A": {"LaAlO₃": 20.8, "YGaO₃": 24.7}, "atoms_held": [1, 3, 6, 8, 11, 14, 17, 20, 23, 26, 29, 31, 34, 36, 39, 42, 45, 48, 51, 53, 56, 59, 63, 66, 70, 73, 76, 79, 82, 85, 89, 92, 95, 98, 102, 105, 108, 111, 115, 118], "structure_before_relaxing_A": {"symbols": ["O", "O", "O", "O", "O", "O", "O", "O", "O", "O", "O", "O", "O", "O", "O", "O", "O", "O", "O", "O", "O", "O", "O", "O", "O", "O", "O", "O", "O", "O", "O", "O", "O", "Al", "Al", "Al", "Al", "Al", "Al", "Al", "Al", "Al", "Al", "Al", "La", "La", "La", "La", "La", "La", "La", "La", "La", "La", "La", "O", "O", "O", "O", "O", "O", "O", "O", "O", "O", "O", "O", "O", "O", "O", "O", "O", "O", "O", "O", "O", "O", "O", "O", "O", "O", "O", "O", "O", "O", "O", "O", "O", "O", "O", "O", "O", "O", "O", "Ga", "Ga", "Ga", "Ga", "Ga", "Ga", "Ga", "Ga", "Ga", "Ga", "Ga", "Ga", "Ga", "Y", "Y", "Y", "Y", "Y", "Y", "Y", "Y", "Y", "Y", "Y", "Y", "Y"], "cell": [[5.363, 0.0, 0.0], [0.0, 5.363, 0.0], [0.0, 0.0, 45.51686]], "positions": [[1.338779, 1.342792, 45.380078], [1.338779, 1.342792, 7.438268], [1.338779, 1.342792, 15.013318], [4.020279, 1.338708, 7.711832], [4.020279, 1.338708, 15.286882], [1.342721, 4.024292, 45.380078], [1.342721, 4.024292, 7.438268], [1.342721, 4.024292, 15.013318], [4.024221, 4.020208, 7.711832], [4.024221, 4.020208, 15.286882], [0.189403, 0.000193, 1.893763], [0.189403, 0.000193, 9.468813], [0.189403, 0.000193, 17.043863], [2.492097, 2.681693, 1.893763], [2.492097, 2.681693, 9.468813], [2.492097, 2.681693, 17.043863], [1.338779, 1.342792, 3.924307], [1.338779, 1.342792, 11.499357], [1.338779, 1.342792, 19.074407], [4.020279, 1.338708, 3.650743], [4.020279, 1.338708, 11.225793], [4.020279, 1.338708, 18.800843], [1.342721, 4.024292, 3.924307], [1.342721, 4.024292, 11.499357], [1.342721, 4.024292, 19.074407], [4.024221, 4.020208, 3.650743], [4.024221, 4.020208, 11.225793], [4.024221, 4.020208, 18.800843], [5.173597, 5.362807, 5.681288], [5.173597, 5.362807, 13.256338], [2.870903, 2.681307, 5.681288], [2.870903, 2.681307, 13.256338], [2.870903, 2.681307, 20.831388], [0.0, 0.0, -0.0], [0.0, 0.0, 7.57505], [0.0, 0.0, 15.1501], [2.6815, 2.6815, 7.57505], [2.6815, 2.6815, 15.1501], [0.0, 0.0, 3.787525], [0.0, 0.0, 11.362575], [0.0, 0.0, 18.937625], [2.6815, 2.6815, 3.787525], [2.6815, 2.6815, 11.362575], [2.6815, 2.6815, 18.937625], [2.685952, 5.361973, 1.893763], [2.685952, 5.361973, 9.468813], [2.685952, 5.361973, 17.043863], [5.358548, 2.680473, 1.893763], [5.358548, 2.680473, 9.468813], [5.358548, 2.680473, 17.043863], [2.677048, 0.001027, 5.681288], [2.677048, 0.001027, 13.256338], [0.004452, 2.682527, 5.681288], [0.004452, 2.682527, 13.256338], [0.004452, 2.682527, 20.831388], [1.069473, 1.607341, 22.3169], [1.069473, 1.607341, 29.91243], [1.069473, 1.607341, 37.50796], [3.750973, 1.074159, 23.143639], [3.750973, 1.074159, 30.739169], [3.750973, 1.074159, 38.334699], [3.750973, 1.074159, 0.413369], [1.612027, 4.288841, 22.3169], [1.612027, 4.288841, 29.91243], [1.612027, 4.288841, 37.50796], [4.293527, 3.755659, 23.143639], [4.293527, 3.755659, 30.739169], [4.293527, 3.755659, 38.334699], [4.293527, 3.755659, 0.413369], [0.560906, 0.172949, 24.629152], [0.560906, 0.172949, 32.224682], [0.560906, 0.172949, 39.820212], [2.120594, 2.854449, 24.629152], [2.120594, 2.854449, 32.224682], [2.120594, 2.854449, 39.820212], [1.069473, 1.607341, 26.941404], [1.069473, 1.607341, 34.536934], [1.069473, 1.607341, 42.132464], [3.750973, 1.074159, 26.114666], [3.750973, 1.074159, 33.710196], [3.750973, 1.074159, 41.305726], [1.612027, 4.288841, 26.941404], [1.612027, 4.288841, 34.536934], [1.612027, 4.288841, 42.132464], [4.293527, 3.755659, 26.114666], [4.293527, 3.755659, 33.710196], [4.293527, 3.755659, 41.305726], [4.802094, 5.190051, 20.831387], [4.802094, 5.190051, 28.426917], [4.802094, 5.190051, 36.022447], [4.802094, 5.190051, 43.617977], [3.242406, 2.508551, 28.426917], [3.242406, 2.508551, 36.022447], [3.242406, 2.508551, 43.617977], [0.0, 0.0, 22.73027], [0.0, 0.0, 30.3258], [0.0, 0.0, 37.92133], [2.6815, 2.6815, 22.73027], [2.6815, 2.6815, 30.3258], [2.6815, 2.6815, 37.92133], [2.6815, 2.6815, 0.0], [0.0, 0.0, 26.528035], [0.0, 0.0, 34.123565], [0.0, 0.0, 41.719095], [2.6815, 2.6815, 26.528035], [2.6815, 2.6815, 34.123565], [2.6815, 2.6815, 41.719095], [2.755951, 5.056322, 24.629152], [2.755951, 5.056322, 32.224682], [2.755951, 5.056322, 39.820212], [5.288549, 2.374822, 24.629152], [5.288549, 2.374822, 32.224682], [5.288549, 2.374822, 39.820212], [2.607049, 0.306678, 20.831387], [2.607049, 0.306678, 28.426917], [2.607049, 0.306678, 36.022447], [2.607049, 0.306678, 43.617977], [0.074451, 2.988178, 28.426917], [0.074451, 2.988178, 36.022447], [0.074451, 2.988178, 43.617977]]}, "structure_after_relaxing_A": {"symbols": ["O", "O", "O", "O", "O", "O", "O", "O", "O", "O", "O", "O", "O", "O", "O", "O", "O", "O", "O", "O", "O", "O", "O", "O", "O", "O", "O", "O", "O", "O", "O", "O", "O", "Al", "Al", "Al", "Al", "Al", "Al", "Al", "Al", "Al", "Al", "Al", "La", "La", "La", "La", "La", "La", "La", "La", "La", "La", "La", "O", "O", "O", "O", "O", "O", "O", "O", "O", "O", "O", "O", "O", "O", "O", "O", "O", "O", "O", "O", "O", "O", "O", "O", "O", "O", "O", "O", "O", "O", "O", "O", "O", "O", "O", "O", "O", "O", "O", "Ga", "Ga", "Ga", "Ga", "Ga", "Ga", "Ga", "Ga", "Ga", "Ga", "Ga", "Ga", "Ga", "Y", "Y", "Y", "Y", "Y", "Y", "Y", "Y", "Y", "Y", "Y", "Y", "Y"], "cell": [[5.363, 0.0, 0.0], [0.0, 5.363, 0.0], [0.0, 0.0, 45.51686]], "positions": [[1.095804, 1.556392, 45.150306], [1.338779, 1.342792, 7.438268], [1.359137, 1.324813, 15.002498], [4.020279, 1.338708, 7.711832], [4.03781, 1.361647, 15.300701], [1.515805, 4.288992, 45.151886], [1.342721, 4.024292, 7.438268], [1.318824, 4.00401, 14.991169], [4.024221, 4.020208, 7.711832], [4.004247, 4.041315, 15.292701], [0.263184, 0.037145, 1.858424], [0.189403, 0.000193, 9.468813], [0.236984, 0.003166, 17.048844], [2.416091, 2.708911, 1.896026], [2.492097, 2.681693, 9.468813], [2.439566, 2.71552, 17.053029], [1.365091, 1.310085, 3.952696], [1.338779, 1.342792, 11.499357], [1.279592, 1.425066, 19.141226], [4.035882, 1.346803, 3.634663], [4.020279, 1.338708, 11.225793], [3.948223, 1.276468, 18.718083], [1.315762, 3.994463, 3.951394], [1.342721, 4.024292, 11.499357], [1.475613, 4.175373, 19.199393], [4.010919, 4.029633, 3.632803], [4.024221, 4.020208, 11.225793], [4.120245, 3.948947, 18.721188], [5.160964, 5.361728, 5.680934], [5.173597, 5.362807, 13.256338], [2.882247, 2.681237, 5.681582], [2.870903, 2.681307, 13.256338], [3.012522, 2.544199, 20.804302], [-0.040298, 0.044214, -0.067631], [0.0, 0.0, 7.57505], [0.006809, -0.001297, 15.149903], [2.6815, 2.6815, 7.57505], [2.672217, 2.686356, 15.14893], [0.010259, -0.008992, 3.783937], [0.0, 0.0, 11.362575], [-0.018815, 0.026359, 18.942594], [2.672371, 2.673111, 3.796446], [2.6815, 2.6815, 11.362575], [2.707116, 2.718335, 18.938672], [2.690083, 5.317918, 1.907207], [2.685952, 5.361973, 9.468813], [2.687687, 5.356397, 17.046636], [5.349443, 2.630892, 1.904731], [5.358548, 2.680473, 9.468813], [5.349604, 2.668137, 17.017245], [2.67868, -0.0057, 5.686948], [2.677048, 0.001027, 13.256338], [0.004211, 2.67597, 5.686527], [0.004452, 2.682527, 13.256338], [0.028896, 2.815315, 20.802897], [1.134859, 1.553911, 22.430787], [1.069473, 1.607341, 29.91243], [1.070942, 1.609212, 37.503893], [3.804602, 1.092681, 23.116735], [3.750973, 1.074159, 30.739169], [3.75202, 1.081523, 38.33304], [3.823542, 1.122129, 0.204355], [1.666943, 4.312886, 22.354892], [1.612027, 4.288841, 29.91243], [1.611016, 4.290951, 37.503705], [4.310209, 3.753384, 23.123091], [4.293527, 3.755659, 30.739169], [4.29233, 3.762336, 38.333143], [4.265986, 3.854322, 0.207066], [0.561564, 0.14992, 24.658406], [0.560906, 0.172949, 32.224682], [0.563429, 0.182054, 39.814413], [2.137607, 2.863317, 24.644747], [2.120594, 2.854449, 32.224682], [2.11663, 2.864239, 39.81055], [1.069099, 1.609497, 26.940339], [1.069473, 1.607341, 34.536934], [1.06446, 1.622994, 42.123788], [3.75356, 1.075771, 26.109282], [3.750973, 1.074159, 33.710196], [3.746549, 1.079967, 41.302659], [1.611712, 4.284244, 26.959621], [1.612027, 4.288841, 34.536934], [1.613727, 4.302982, 42.129326], [4.295191, 3.755463, 26.115173], [4.293527, 3.755659, 33.710196], [4.29643, 3.764931, 41.304513], [4.916761, 5.344993, 20.81467], [4.800026, 5.190103, 28.429831], [4.802094, 5.190051, 36.022447], [4.854848, 5.233739, 43.605112], [3.246356, 2.50618, 28.429549], [3.242406, 2.508551, 36.022447], [3.200939, 2.544312, 43.567658], [0.042139, -0.029485, 22.750631], [0.0, 0.0, 30.3258], [0.001129, 0.004333, 37.919277], [2.678593, 2.669912, 22.755118], [2.6815, 2.6815, 30.3258], [2.680957, 2.686575, 37.916465], [2.706899, 2.733355, -0.06626], [0.001125, -0.006438, 26.538549], [0.0, 0.0, 34.123565], [0.008322, 0.010666, 41.713433], [2.68822, 2.68843, 26.536491], [2.6815, 2.6815, 34.123565], [2.666991, 2.690577, 41.695091], [2.765026, 5.069985, 24.609381], [2.755951, 5.056322, 32.224682], [2.758493, 5.065422, 39.817051], [5.303228, 2.362377, 24.648322], [5.288549, 2.374822, 32.224682], [5.283678, 2.381421, 39.819393], [2.650779, 0.231623, 20.776834], [2.606895, 0.307106, 28.429285], [2.607049, 0.306678, 36.022447], [2.626295, 0.308705, 43.616815], [0.078278, 2.987942, 28.430386], [0.074451, 2.988178, 36.022447], [0.056308, 2.991886, 43.614748]]}}, "run_times": ["r²SCAN relaxation of a strained layer in the DFT code, 4 runs (20 atoms): 16 to 52 s each on 16 vCPUs (AMD EPYC, Intel Xeon).", "r²SCAN bands and permittivity of a strained layer in the DFT code, 2 runs (20 atoms): 38 to 68 s each on 16 vCPUs (AMD EPYC).", "r²SCAN, HSE06, dielectric-dependent hybrid and spin–orbit levels of a strained layer in the DFT code, 2 runs (20 atoms): 58 to 105 s each on 16 vCPUs (AMD EPYC).", "r²SCAN relaxation of the superlattice (120 atoms): 229 s on 16 vCPUs (Intel Xeon)."]}